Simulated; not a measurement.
{"formula": "ZrNb2Ga", "space_group": "Cmcm", "property": "electric field gradients and quadrupole couplings", "method": {"name": "r²SCAN", "program": "dft", "known_error": "In our tests on 74 crystals, 83 quadrupole couplings of various elements lay typically 10% from the measured ones, and within 25% four times in five, though small ones can be far off."}, "notes": ["The gradients are for atoms at rest. Vzz is the tensor's principal value of largest size. A coupling is the size of eQVzz/h, for the isotope's tabulated quadrupole moment Q (Stone, IAEA, INDC(NDS)-0833, 2021). A site's number counts its element's sites in the structure's order."], "caution": "Some of these results are doubtful; see the notes after them.", "structure": {"cell": {"a": 3.513, "b": 20.152, "c": 4.224}, "sites": [["Zr", "4c", 0, 0.1953, 0.25], ["Nb", "4c", 0, 0.5649, 0.25], ["Nb", "4c", 0, 0.9441, 0.25], ["Ga", "4c", 0, 0.3371, 0.25]], "relaxed_in": "r²SCAN", "starting_structure": "a calculated one from the Alexandria database"}, "values": {"sites": {"Zr": {"Vzz_1e21_V_per_m2": 5.73, "asymmetry": 0.19, "isotope": "91Zr", "quadrupole_coupling_size_MHz": 24.4, "highest_NQR_line_MHz": 7.26}, "Nb1": {"Vzz_1e21_V_per_m2": -6.17, "asymmetry": 0.08, "isotope": "93Nb", "quadrupole_coupling_size_MHz": 47.8, "highest_NQR_line_MHz": 7.96}, "Nb2": {"Vzz_1e21_V_per_m2": 7.89, "asymmetry": 0.61, "isotope": "93Nb", "quadrupole_coupling_size_MHz": 61.0, "highest_NQR_line_MHz": 9.86}, "Ga": {"Vzz_1e21_V_per_m2": 5.1, "asymmetry": 0.31, "Vzz_axis": "along a", "isotope": "69Ga", "quadrupole_coupling_size_MHz": 21.1, "highest_NQR_line_MHz": 10.7}}}, "ground_state": {"method": "r²SCAN", "program": "dft", "energy_above_hull_meV_per_atom": 26, "magnetic_order": "none"}, "notes_on_the_results": {"notes": ["By Löwdin's projections, Ga's p orbital along the axis of Vzz holds 0.78 electrons, and the two across it 0.92 each on average. These counts move charge from anions to cations, so they compare only between sites with like neighbours, and to about 0.03 electron. In our tests an imbalance of under 0.2 electron followed the gradient poorly.", "At Zr, Nb1 and Nb2, a coarser mesh of k-points may change the gradient by up to a quarter, or by 0.04 × 10²¹ V/m² where it is small.", "The remaining notes are on the crystal's structure and ground state.", "The crystal's relaxation moved far from the starting structure."]}, "run_times": {"this_property": ["r²SCAN single point with electric field gradients, 2 runs (8 atoms): 13 s (1,404 k-points) and 21 s (2,700 k-points) on 16 vCPUs (AMD EPYC).", "r²SCAN single point (8 atoms, 640 k-points): 39 s on 4 vCPUs (AMD EPYC).", "Together these used 12 vCPU-minutes."]}}